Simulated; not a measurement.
{"formula": "LiLa2MoO6", "space_group": "P2_1/c", "property": "electric field gradients and quadrupole couplings", "method": {"name": "r²SCAN+U (U = 2.7 eV on Mo)", "program": "dft", "known_error": "In our tests on 74 crystals, none a known magnet or with a U, 83 quadrupole couplings lay typically 10% from the measured ones, but small ones can be far off, and in four salts with nearly degenerate d orbitals Fe's Mössbauer splittings were mostly 1.6 to 3 times too large."}, "notes": ["The gradients are for atoms at rest. Vzz is the tensor's principal value of largest size. A coupling is the size of eQVzz/h, for the isotope's tabulated quadrupole moment Q (Stone, IAEA, INDC(NDS)-0833, 2021). A site's number counts its element's sites in the structure's order.", "The gradients are those of the magnetic state, whose order, uneven filling of the orbitals or slight distortion can give a site a gradient or an asymmetry that the structure's symmetry forbids. Where it makes a site's atoms differ, the largest is given. An NQR line leaves out the hyperfine field of that order, which would split it.", "The remaining notes are on the crystal's structure and ground state.", "The gap in r²SCAN+U may be too narrow, but a U on Mo or W can also open a gap in a crystal that is really a metal.", "r²SCAN+U can choose the wrong magnetic order, or give one to a crystal that really has none.", "A U can give moments to a compound with one d electron that really has none, as it does the metal SrVO₃, and VO₂, whose ions really pair."], "caution": "Some of these results are doubtful; see the notes after them.", "values": {"sites": {"Li": {"Vzz_1e21_V_per_m2": 0.092, "asymmetry": 0.27, "isotope": "7Li", "quadrupole_coupling_size_MHz": 0.089, "highest_NQR_line_MHz": 0.045}, "La": {"Vzz_1e21_V_per_m2": -11.4, "asymmetry": 0.19, "Vzz_axis": "at 55° to its shortest bond (to O)", "isotope": "139La", "quadrupole_coupling_size_MHz": 56.7, "highest_NQR_line_MHz": 12.1}, "Mo": {"Vzz_1e21_V_per_m2": 8.44, "asymmetry": 0.61, "isotope": "95Mo", "quadrupole_coupling_size_MHz": 4.49, "highest_NQR_line_MHz": 1.27}, "O1": {"Vzz_1e21_V_per_m2": -1.48, "asymmetry": 0.92, "isotope": "17O", "quadrupole_coupling_size_MHz": 0.917, "highest_NQR_line_MHz": 0.246}, "O2": {"Vzz_1e21_V_per_m2": 1.4, "asymmetry": 0.39, "isotope": "17O", "quadrupole_coupling_size_MHz": 0.87, "highest_NQR_line_MHz": 0.254}, "O3": {"Vzz_1e21_V_per_m2": -1.96, "asymmetry": 0.86, "isotope": "17O", "quadrupole_coupling_size_MHz": 1.21, "highest_NQR_line_MHz": 0.328}}}, "structure": {"cell": {"a": 5.585, "b": 5.666, "c": 9.655, "beta": 124.3}, "sites": [["Li", "2a", 0, 0, 0], ["La", "4e", 0.2359, 0.0512, 0.7445], ["Mo", "2d", 0.5, 0, 0.5], ["O", "4e", 0.1636, 0.1939, 0.4541], ["O", "4e", 0.269, 0.7228, 0.4537], ["O", "4e", 0.3444, 0.0242, 0.2562]], "relaxed_in": "r²SCAN+U (U = 2.7 eV on Mo)", "starting_structure": "a measured one from the Crystallography Open Database"}, "ground_state": {"method": "r²SCAN+U", "program": "dft", "energy_above_hull_meV_per_atom": 0, "magnetic_order": "ferromagnetic"}, "notes_on_the_results": {"notes": ["Where the asymmetry is near 1, Vzz's sign and axis say little.", "The remaining notes are on the crystal's structure and ground state.", "The electrons with a U may settle in several states, and this is the lowest that a search found in this cell."]}, "run_times": {"this_property": ["r²SCAN+U single point with electric field gradients (20 atoms, 160 k-points, spin-polarised): 29 s on 16 vCPUs (AMD EPYC)."]}}